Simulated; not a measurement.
{"formula": "SnTe", "space_group": "Pnma", "property": "point defect", "of": {"defect": "N on Te's site"}, "method": {"name": "r²SCAN+rVV10 supercell at one k-point, searched from several starting structures in PBEsol, corrected for its size, and set against HSE06's band edges", "program": "VASP 6.6.1, with our DFT code for the band edges and the permittivity, and pydefect 0.10.1 for the correction", "known_error": "Twenty-four acceptors' levels were 0.26 eV from measured ones on average, and mostly too deep; formation energies were 0.5 eV off for Schottky and Frenkel pairs, nearly all in halides, and a like calculation of neutral oxygen vacancies was 0.8 eV off."}, "notes": ["Charges from +1 to −1 were calculated, in a supercell of 48 atoms whose images lie 9.5 Å apart. There, at one mean-value k-point, away from Γ, VASP relaxed ten defect structures with PBEsol, and then, with r²SCAN+rVV10, the best at each charge that the defect held. A relaxation stops, often at its first step in the second functional, once it is predicted to gain under 4 meV more in the first or 8 meV in the second, and that gain is counted. One that runs out of steps may have up to 50 meV left. The size correction (after Kumagai and Oba) uses a static permittivity of 26 to 54 by axis.", "N₂ is taken as no richer than at 1000 K and 1 bar, and all else is at 0 K.", "Only the nearest neighbours are listed, so longer bonds may be left out."], "caution": "Some of these results are doubtful; see the notes after them.", "structure": {"cell": {"a": 12.256, "b": 4.429, "c": 4.748}, "sites": [["Sn", "4c", 0.12, 0.25, 0.0922], ["Te", "4c", 0.358, 0.25, 0.0112]], "relaxed_in": "r²SCAN+rVV10", "starting_structure": "a calculated one from the Open Quantum Materials Database"}, "values": {"host_band_gap_eV": 0.47, "stable_charges": [0, -1], "transition_levels": [{"charges": "0/-1", "above_valence_band_eV": 0.0, "below_conduction_band_eV": 0.46, "kind": "shallow acceptor"}], "formation_energy_with_fermi_level_at_valence_band_top_eV": {"0": 2.5, "-1": 2.5}, "formation_energy_with_fermi_level_in_mid_gap_eV": 2.27, "growth_for_these_energies": {"favours_the_defect": "most", "chemical_potentials_from_elements_at_0_K_eV": {"N": -1.03, "Te": -0.54}, "in_equilibrium_with": ["N₂ gas at 1000 K and 1 bar", "elemental Sn"]}}, "ground_state": {"method": "r²SCAN+rVV10", "program": "our DFT code", "energy_above_hull_meV_per_atom": 13, "magnetic_order": "none"}, "notes_on_the_results": {"notes": ["Aligned by the mean electrostatic potential, HSE06's valence-band top lies 0.11 eV below r²SCAN+rVV10's, and its conduction-band bottom 0.08 eV above r²SCAN+rVV10's, whose gap is 0.28 eV with the supercell's settings. These values leave out spin–orbit coupling, which narrows the ground state's gap by 0.08 eV. Unless it is said below, a deep level stays put while those edges move, so its depth changes by that edge's shift.", "The level (0/−1) is shallow: no deeper state of its hole was found by a search that began in PBEsol, and a hydrogen-like model with a calculated band mass of 0.25 free-electron masses binds it by under 0.01 eV.", "At a charge of −1, it has 4 Sn at 2.24 Å, where Te had 5 Sn at 2.94 to 3.55 Å (of which 2 Sn are now 3.98 to 4.28 Å away), and lies 0.5 Å off the site, and one Sn atom has moved 1.8 Å towards the defect's site.", "With the Fermi level at the valence-band top, the formation energy is 3.86 eV at a charge of +1. By these runs that charge is never stable, and in a larger cell the defect may not keep it.", "The remaining notes are on the crystal's structure and ground state.", "The crystal lies 13 meV per atom above another structure of this formula, a measured one (COD 4031692) in space group Fm-3m.", "In r²SCAN+rVV10, a gap as narrow as this crystal's is often half the real one, or less."]}, "run_times": {"this_property": ["Our DFT code, r²SCAN single point, 2 runs (8 atoms): 8 s (40 k-points) and 15 s (168 k-points) on 4 vCPUs (AMD EPYC).", "Our DFT code, r²SCAN single point with band energies (8 atoms, 100 k-points, bands at 121 k-points): 8 s on 16 vCPUs (AMD EPYC).", "Our DFT code, r²SCAN single point with band energies, 4 runs (8 atoms): from 10 s (72 k-points, bands at 4 k-points) to 14 s (100 k-points, bands at 10 k-points) on 4 vCPUs, summing to 48 s.", "Our DFT code, HSE06 single point with band energies (8 atoms, 72 k-points, bands at 8 k-points): 3.0 min on 16 vCPUs (AMD EPYC).", "Our DFT code, r²SCAN DFPT Γ-point phonons, permittivity and Born charges with their ground state (8 atoms, 168 k-points, further k-points of its own for the field's response): 1.7 min on 16 vCPUs (AMD EPYC).", "pydefect, finite-size charge corrections, 8 runs: 3 to 4 s each on 4 vCPUs (Intel Xeon), summing to 25 s.", "Its runs, timed or not, include those on the perfect crystal, and any on an element, but not those behind its hull of competing phases."]}}